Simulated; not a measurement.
{"formula": "Rb2InMoF6", "space_group": "Fm-3m", "property": "altermagnetism and spin splitting", "method": {"name": "r²SCAN+U (U = 2.7 eV on Mo)", "program": "dft", "known_error": "Its classing of a given order agreed with a second analysis for all 137 antiferromagnets in our tests, so it is as sure as the calculated order and structure."}, "notes": ["In the calculated order, spins are opposed in half of the Mo–Mo pairs at 6.52 Å and in all at 9.22 Å. The real crystal's pattern can be another.", "The remaining notes are on the crystal's structure and ground state.", "The gap in r²SCAN+U may be too narrow, but a U on Mo or W can also open a gap in a crystal that is really a metal.", "r²SCAN+U can choose the wrong magnetic order, or give one to a crystal that really has none."], "caution": "The crystal's structure or ground state is in some doubt; see the notes after the results.", "structure": {"cell": {"a": 9.225}, "sites": [["Rb", "8c", 0.25, 0.25, 0.25], ["In", "4a", 0, 0, 0], ["Mo", "4b", 0.5, 0.5, 0.5], ["F", "24e", 0.2764, 0, 0]], "relaxed_in": "r²SCAN+U (U = 2.7 eV on Mo)", "starting_structure": "a calculated one from the Alexandria database"}, "values": {"is_altermagnet": false, "largest_spin_moment_within_a_sphere_μB": 1.75}, "ground_state": {"method": "r²SCAN+U", "program": "dft", "energy_above_hull_meV_per_atom": 78, "magnetic_order": "antiferromagnetic"}, "notes_on_the_results": {"notes": ["It isn't an altermagnet, since a translation takes one spin's atoms to the other's, which makes the two spins' bands the same at every k-point. None of the orders that were searched is one.", "The remaining notes are on the crystal's structure and ground state.", "The lowest calculated mixture of competing phases rests on the fitted energy of Mo, with which that metal's compounds are usually off by 0.1 eV for each of its atoms, and seldom by over 0.3. Alloys and other metal-rich compounds of Mo are left out in r²SCAN+U, and one of them might lower the mixture."]}}